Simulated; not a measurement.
{"kind": "the pinning of a ferroelectric domain wall by a point defect", "material": "HfO₂", "phase": "the polar orthorhombic phase (Pca2₁), with its long axis a, its polar and spacer layers of oxygen stacked along b, and its polar axis c. Its non-polar parent is taken as the cubic fluorite", "condition": "on its own relaxed lattice", "wall": "180° wall on (010), with the tetragonal pattern kept and the polar layers in register", "domains": "B is A under the operation (−a,b,−c) about a cation's site of the cubic fluorite. The tetragonal pattern is the oxygen columns' alternating shift along a.", "route": "As the wall moves, each oxygen stays within its own tetrahedron of cations.", "defect": "Al in place of Hf paired with a vacancy of O, with a charge of +1", "site": "at (0, 0, 0) and (0.25, −0.25, 0.25) of the non-polar parent's cell. The oxygen's site has 3 cation neighbours in A and 3 in B", "method": "Plane-wave PAW DFT at 0 K, with no applied field and no zero-point energy, in our DFT code, whose builds are named with the runs below. The main method is r²SCAN+rVV10, on whose forces the structures were relaxed. The periodic cell has 216 sites and two walls, and is 45 Å long. Its vectors are held at the clean cell's, midway through a step. The defect repeats every 7.3 Å along the wall, one to 53 Å², and every energy is for that area. A uniform background balances its charge, with no correction. Its images make a charged sheet, whose field can attract a wall that is more polarisable than a domain. One wall was put at 4 places, 5.0 Å apart. At each, the defect began on its own site, wherever the switching had carried that, and its diffusion wasn't searched. Deep in a domain the defect lies 13.2 Å or more from either wall. Each time DFT relaxed it, the learned potential PET-MAD then relaxed 11 shaken copies, and DFT tried the lowest other forms that it found, and those from the wall's other places, if any. PET-MAD also relaxed up to 22 starts each time with one nearby oxygen moved by about 1 Å. DFT tried up to three low forms from those, and any like forms from the other places, short of a hop, which lowered none of the structures. Switching carries one part of the defect along, and a wall that leaves it behind wasn't calculated. A wall's stated distance leaves out any slide or lean of under a fifth of a step. At its lowest place, the host's moves and any empty site count from a clean cell whose wall lies only about there, which can shift them by 0.1 Å or more. A climbing elastic band joins each place to the next. It began on the clean wall's path, and on another too where PET-MAD found a lower one from other orders of the moving rows. The values in r²SCAN, PBEsol, LDA and HSE06 are single points on the main method's structures, stretched to each one's own lattice, which tend to agree better than separate relaxations would. At this wall the LDA can favour the form halfway through a step, where it usually has no point. So its barriers, which count from a band's ends, can lie far under its highest climbs, as they did by 21 to 69% in three alloys that are rich in Zr. VASP 6.6.1 repeated the main method's points, with its own PAW potentials at 600 eV. Our DFT code's energies are on a shifted 2×2×1 k-mesh, at a cutoff of 540 eV (510 in HSE06). Its search for lower electronic states was on for each of those points, which were closed shells, without spin.", "numerical_checks": "For 55 cases in AlN, GaN and ZnO, a cell of 1.5 or 2 times the area, with longer columns, changed 54 bindings by 0.012 eV on average (7% of their mean size, and 0.15 eV at most, though some under 0.04 eV rose by half or more), and one by 0.22 eV, or 46% (GaN's N vacancy with a charge of +3, which took another form in the wider cell). But the barrier through the defect, less the clean wall's, fell in 46 of the 47 that have one, on average by about 100% of its mean size, and in nine enough to change its sign. For three defects in PbTiO₃, at 2.25 times the area, those two changes were 27% and 87%. For six at HfO₂'s Pbca wall, at twice the area, they were 7% and 104%, and for a charged vacancy the second changed sign. At another of HfO₂'s (010) walls three bindings fell by 8 to 38%, most for a charged vacancy that had held the wall partway through a step. So barriers, and such bindings, hold only for the cell that is named. Other walls of fluorites, and the niobates, hadn't been compared so. In 16 cases VASP's bindings on the same structures differed by 4% on average. Three times as many shaken copies changed none of 15 defects in AlN, HfO₂ and PbTiO₃ by over 1 meV, but shakes can miss a lower form altogether. Only fluorites can have had such starts, and the method says if they did. ", "series": ["The 180° wall on (010), with the tetragonal pattern kept and the polar layers in register, moving so that each oxygen stays within its own tetrahedron of cations, in HfO₂, on its own relaxed lattice, with a defect at (0, 0, 0) and (0.25, −0.25, 0.25) of the non-polar parent's cell, in a supercell of 216 sites, changing the defect", "The 180° wall on (010), with the tetragonal pattern kept and the polar layers in register, moving so that each oxygen stays within its own tetrahedron of cations, with Al in place of a cation paired with a vacancy of O, with a charge of +1, at (0, 0, 0) and (0.25, −0.25, 0.25) of the non-polar parent's cell, in a supercell of 216 sites, changing the crystal"], "lab_check": "No measured wall energy, barrier or binding energy was found for HfO₂ or ZrO₂, so these values are unchecked. Of the first twelve 180° walls calculated in Hf₀.₅Zr₀.₅O₂, the main method's lowest is the one that is locally Pbca, which is the one that has been imaged (PMC8814215). That is a weak test, since earlier calculations agree. A preprint's line scans find more La at two of HfO₂'s walls than in the domains (arXiv:2603.15041), and our mark, set beforehand, was that La paired with a vacancy binds by over 0.05 eV at more than half of the walls. It does so at four of the six that were calculated, one of them by only 0.07 eV, and the other two give no binding, since the vacancy hops. That too is weak, as it tests only a sign, and our rule for telling a hop was settled after those runs.", "doubts": ["Some of these results are doubtful; see the notes after them."], "frame": "The wall lies in the xy plane, with the domain A above it and B below, and a step moves it upwards, so that B grows. From the non-polar parent, A's cations are shifted against its anions towards +x, and B's towards −x, and at a 90° wall both towards +z as well. A row is a line of atoms along x.", "meanings": "The binding energy is how far the lowest of the wall's places lies below the defect deep in the domain that it prefers. It's about zero or negative for a defect that repels the wall. It's counted from the named site, and another may be far lower even in a domain. The highest climb is the largest rise from any place to a later one as the wall passes, where steps beyond those calculated are taken to have the clean barrier.", "binding_energy_eV": {"r²SCAN+rVV10": 0.4, "r²SCAN": 0.401, "PBEsol": 0.347, "LDA": 0.377, "HSE06": 0.399, "r²SCAN+rVV10 in VASP": 0.407}, "energy_deep_in_B_less_that_deep_in_A_eV": {"r²SCAN+rVV10": 0.695, "r²SCAN": 0.649, "PBEsol": 0.678, "LDA": 0.74, "HSE06": 0.607, "r²SCAN+rVV10 in VASP": 0.731}, "clean_wall's_barrier_eV": {"r²SCAN+rVV10": 0.264, "r²SCAN": 0.282, "PBEsol": 0.234, "LDA": 0.191, "HSE06": 0.254, "r²SCAN+rVV10 in VASP": 0.283}, "highest_climb_to_pass_the_defect_upwards_and_downwards_eV": {"r²SCAN+rVV10": [1.359, 0.664], "r²SCAN": [1.332, 0.683], "PBEsol": [1.259, 0.581], "LDA": [1.308, 0.568], "HSE06": [1.26, 0.653], "r²SCAN+rVV10 in VASP": [1.42, 0.689]}, "agreement": "The methods agree on the sign of the defect's binding energy to the wall, and span 13% of the largest value. The methods agree on the sign of the highest climb to pass the defect, in the harder direction, less the clean wall's barrier, and span 10% of the largest value.", "as_the_wall_passes": {"states": ["defect deep in A", "wall 8.2 Å below the pair's middle", "top of band 1", "wall 3.1 Å below the pair's middle", "top of band 2", "wall 1.8 Å below the pair's middle", "defect deep in B"], "energies_eV": {"r²SCAN+rVV10": [0.0, -0.023, 0.131, -0.4, -0.389, -0.399, 0.695], "r²SCAN": [0.0, -0.02, 0.143, -0.401, -0.366, -0.36, 0.649], "PBEsol": [0.0, -0.016, 0.144, -0.347, -0.329, -0.343, 0.678], "LDA": [0.0, -0.019, 0.127, -0.327, -0.34, -0.377, 0.74], "HSE06": [0.0, -0.02, 0.124, -0.399, -0.353, -0.346, 0.607], "r²SCAN+rVV10 in VASP": [0.0, -0.022, 0.154, -0.407, -0.386, -0.396, 0.731]}}, "in_r²SCAN+rVV10": {"clean_wall_energy_mJ_per_m2": 420, "single_domain": {"lattice_Å": {"a": 5.231, "b": 5.018, "c": 5.043}, "change_of_polarisation_as_the_wall_passes_by_Berry_phases_µC_per_cm2": 108.0}, "deep_in_A": {"Al in place of Hf": {"distances_to_the_nearest_counter_ions_Å": [1.83, 1.84, 1.88, 1.88, 2.34, 2.35, 3.01, 3.45], "Bader_charge": 2.59}, "a vacancy of O": {"distances_of_the_nearest_counter_ions_from_the_empty_site_Å": [2.24, 2.28, 2.33, 3.17]}, "from_the_first_part_to_the_second_Å": [0.79, 1.96, -0.96], "furthest_move_of_a_host_atom": "O, by 0.58 Å"}, "deep_in_B": {"Al in place of Hf": {"distances_to_the_nearest_counter_ions_Å": [1.83, 1.84, 1.85, 1.87, 2.42, 2.43, 2.76, 3.47], "Bader_charge": 2.59}, "a vacancy of O": {"distances_of_the_nearest_counter_ions_from_the_empty_site_Å": [2.18, 2.23, 2.44, 3.07]}, "from_the_first_part_to_the_second_Å": [1.79, 1.86, -1.66], "furthest_move_of_a_host_atom": "O, by 0.90 Å"}, "at_the_lowest_of_the_wall's_places": {"Al in place of Hf": {"distances_to_the_nearest_counter_ions_Å": [1.81, 1.84, 1.84, 1.85, 2.41, 2.49, 2.89, 3.48], "Bader_charge": 2.59}, "a vacancy of O": {"distances_of_the_nearest_counter_ions_from_the_empty_site_Å": [2.1, 2.15, 2.42, 3.06]}, "from_the_first_part_to_the_second_Å": [0.88, 2.04, -0.96], "furthest_move_of_a_host_atom": "O, by 0.77 Å"}}, "from_the_last_filled_level_to_the_first_empty_one_on_the_k-mesh_deep_in_A_deep_in_B_and_at_the_lowest_place_eV": {"about": "The charged sheet bends the bands across this cell, which can narrow these by 1 eV or more, and in a squat cell its images can widen them. So they're neither the crystal's gap nor a lone defect's level.", "r²SCAN+rVV10": [3.59, 3.84, 3.78], "HSE06": [4.64, 4.89, 4.83], "with_the_walls_and_no_defect": {"r²SCAN+rVV10": 4.94, "HSE06": 6.09}}, "structure_in_r²SCAN+rVV10": {"about": "The atoms within 3.9 Å of the first-named part of the defect at the lowest of the wall's places, in Å from it.", "atoms": ["Al 0.000 0.000 0.000", "O 0.912 -0.895 -1.282", "O 1.279 1.077 0.762", "O -1.152 -1.047 0.987", "O -1.149 0.923 -1.117", "O 1.382 -1.548 1.226", "O -1.254 1.522 1.513", "O -1.626 -1.833 -1.541", "Hf 2.441 -0.031 2.377", "Hf 2.475 -0.142 -2.399", "Hf 0.030 -2.394 2.486", "Hf -2.441 -0.063 2.471", "Hf -2.431 2.481 0.140", "O 0.681 -0.539 3.367", "Hf -2.556 -0.044 -2.387", "Hf -2.399 -2.612 0.125", "Hf 0.069 -2.515 -2.565", "O 1.206 1.203 -3.236", "Hf 2.645 2.619 0.125", "Hf 2.612 -2.750 0.140", "O 3.574 0.931 -1.078", "Hf -0.062 2.786 -2.669", "Hf -0.083 2.931 2.527"]}, "notes_on_the_results": {"doubts": ["Deep in B the defect shifted 1 of the rows beside it by over a third of a reversal.", "At 2 of its places the flat wall was no minimum, and all or part of it moved with no barrier.", "The wall rested on only one side of the defect, so no band passes it, and the highest climb is only an estimate from the clean barrier."]}, "run_times": ["r²SCAN+rVV10 relaxation of the unit cell in our DFT code, with starts or steps proposed by the learned potential PET-MAD, and its Berry phases (12 atoms): 73 s on 8 vCPUs (AMD EPYC).", "r²SCAN+rVV10 relaxations and elastic bands of a clean wall in our DFT code, with starts or steps proposed by the learned potential PET-MAD (108 atoms): 2,751 s on 8 vCPUs (AMD EPYC).", "r²SCAN+rVV10 single points in our DFT code, with a search for lower electronic states (108 atoms): 905 s on 8 vCPUs (AMD EPYC).", "r²SCAN+rVV10 relaxations and elastic bands of the clean wall in the defect's cell, in our DFT code, with starts or steps proposed by the learned potential PET-MAD (216 atoms): 2,625 s on 32 vCPUs (AMD EPYC).", "r²SCAN+rVV10 relaxations of the defect with the wall at one place, in our DFT code, with starts or steps proposed by the learned potential PET-MAD, 6 runs (215 atoms): 409 to 723 s each on 16 vCPUs (AMD EPYC).", "r²SCAN+rVV10 relaxations in our DFT code, where the defect's forms at the wall's places differed, from each other's (215 atoms): 1,354 s on 16 vCPUs (AMD EPYC).", "a search by the learned potential PET-MAD for forms of the defect with one anion moved far, and r²SCAN+rVV10 relaxations in our DFT code of any low ones, 6 runs: 243 to 677 s each on 16 vCPUs (AMD EPYC, Intel Xeon).", "r²SCAN+rVV10 elastic bands of one step of the wall, in our DFT code, with starts or steps proposed by the learned potential PET-MAD, 2 runs (215 atoms): 1,554 to 2,469 s each on 16 vCPUs (AMD EPYC).", "r²SCAN+rVV10 single points in our DFT code, with a search for lower electronic states, 2 runs (215 to 216 atoms): 1,195 to 2,084 s each on 16 vCPUs (AMD EPYC).", "r²SCAN relaxation of the unit cell in our DFT code, with starts or steps proposed by the learned potential PET-MAD, and its Berry phases (12 atoms): 61 s on 8 vCPUs (AMD EPYC).", "r²SCAN single points in our DFT code, with a search for lower electronic states, 2 runs (215 to 216 atoms): 1,281 to 1,829 s each on 16 vCPUs (AMD EPYC).", "PBEsol relaxation of the unit cell in our DFT code, with starts or steps proposed by the learned potential PET-MAD, and its Berry phases (12 atoms): 63 s on 8 vCPUs (AMD EPYC).", "PBEsol single points in our DFT code, with a search for lower electronic states, 2 runs (215 to 216 atoms): 302 to 427 s each on 16 vCPUs (AMD EPYC).", "LDA relaxation of the unit cell in our DFT code, with starts or steps proposed by the learned potential PET-MAD, and its Berry phases (12 atoms): 55 s on 8 vCPUs (AMD EPYC).", "LDA single points in our DFT code, with a search for lower electronic states, 2 runs (215 to 216 atoms): 310 to 413 s each on 16 vCPUs (AMD EPYC).", "HSE06 relaxation of the unit cell in our DFT code, with starts or steps proposed by the learned potential PET-MAD (12 atoms): 63 s on 8 vCPUs (AMD EPYC).", "HSE06 single points in our DFT code, with a search for lower electronic states, 2 runs (215 to 216 atoms): 168 to 233 s each on one H200."]}